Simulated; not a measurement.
{"formula": "Zr5ZnSb3", "space_group": "P6_3/mcm", "property": "phonon-limited electrical resistivity", "method": {"name": "Harmonic phonons and their coupling to the electrons by linear response in PBEsol, with spin–orbit coupling, and then the Boltzmann equation, whose result our own script scales to the converged plasma energy", "program": "dft", "known_error": "In our tests on 16 heavy metals it gave 0.6 to 1.3 times the measured resistivities, and typically 0.85 times."}, "notes": ["The mesh of phonons stands for a supercell 12 Å wide. The electrons' smearing of 0.4 eV, with which the phonons were calculated, can hide a weak charge-density wave. For the sums over the Fermi surface, the phonons and their coupling were interpolated onto a much denser mesh.", "The resistivity that is given without an axis is the inverse of the conductivity's mean over directions, the mean free path is a mean too, and the plasma energy a root mean square.", "In our tests on 19 superconductors, which were without spin–orbit coupling, λ in PBEsol missed the value inferred from experiment by a factor of 1.4 on average.", "It's in PBEsol since we don't run r²SCAN's linear response with spin–orbit coupling."], "caution": "Some of these results are doubtful; see the notes after them.", "values": {"resistivity_300K_microohm_cm": 51, "resistivity_by_axis_300K_microohm_cm": {"a": 61, "c": 38}, "resistivity_rise_300K_percent_per_K": 0.36, "resistivity_77K_microohm_cm": 7.8, "resistivity_of_8nm_wire_along_best_of_three_axes_300K_microohm_cm": 55, "current_weighted_mean_free_path_300K_nm": 5.9, "drude_lifetime_300K_fs": 16, "electronic_thermal_conductivity_by_wiedemann_franz_300K_W_per_m_K": 14, "plasma_energy_eV": 2.5, "plasma_energy_by_axis_eV": {"a": 2.3, "c": 2.7}, "root_mean_square_fermi_speed_1e6_m_per_s": 0.31, "states_of_both_spins_at_fermi_level_per_eV_per_atom": 0.47, "electron_phonon_coupling_lambda": 0.27, "transport_electron_phonon_coupling": 0.28, "phonon_energy_below_which_half_of_the_transport_coupling_lies_meV": 18, "phonon_energy_below_which_half_of_the_resistivity_at_77K_lies_meV": 14}, "structure": {"cell": {"a": 8.635, "c": 5.847}, "sites": [["Zr", "4d", "1/3", "2/3", 0], ["Zr", "6g", 0.2677, 0, 0.25], ["Zn", "2b", 0, 0, 0], ["Sb", "6g", 0.6148, 0, 0.25]], "relaxed_in": "r²SCAN", "starting_structure": "a calculated one from the Materials Project"}, "ground_state": {"method": "r²SCAN", "program": "dft", "energy_above_hull_meV_per_atom": 0, "magnetic_order": "none"}, "notes_on_the_results": {"notes": ["The values aren't for the structure given, but for the one to which it relaxes again in PBEsol without spin–orbit coupling, where its volume is 3.0% smaller.", "In μΩ cm, the resistivity is 1207 times the transport coupling, λ_tr, over the square of the plasma energy in eV, times 0.96 for how fully 300 K excites the phonons, and times 0.96 for the rest: the current favours the states that scatter least, and the bands change within kT of the Fermi level. The rise with temperature and the value at 77 K are by Ziman's formula, which at 77 K lay 10 to 80% above the full Boltzmann equation in our tests.", "The wire is a square one along c, the best of three directions at right angles, whose walls scatter every electron diffusely. Wires in other directions may differ: in our two tests on cubic metals, they gave up to 7% more in NiAl, and about twice as much in ReO₃.", "The mean free path isn't scaled to the converged plasma energy, and its convergence with the mesh for the Fermi surface wasn't checked. With an eighth of the points on the mesh for the Fermi surface, the resistivity comes out 1% higher, and the wire's differs by under 1%. The full mesh's density of states is within 3% of the converged one. The phonons' own mesh wasn't refined."]}, "run_times": {"this_property": ["PBEsol single point, 2 runs (18 atoms): 9 s (36 k-points) and 17 s (324 k-points) on 4 vCPUs (Intel Xeon).", "PBEsol relaxation (18 atoms, 175 k-points, 6 steps): 18 s on 16 vCPUs (Intel Xeon).", "PBEsol+SOC DFPT electron–phonon coupling with its ground state, Boltzmann resistivity and Eliashberg equations (18 atoms, 6×6×6 k-mesh, 2×2×2 q-mesh, 14×14×14 fine k- and q-mesh): 1.9 h on 60 vCPUs (Intel Xeon).", "Together these used 113 vCPU-hours."]}}